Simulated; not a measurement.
{"formula": "SrSiP2", "space_group": "I-42d", "property": "Pockels effect", "method": {"name": "r²SCAN perturbation theory for χ⁽²⁾, the Raman tensors, the Born charges and the vibrations at Γ, in a clamped cell at 0 K and at low optical frequency", "program": "The DFT code, with our own scripts for combining those by Veithen, Gonze and Ghosez's formula", "known_error": "In our tests on ten bulk crystals with gaps over 1.5 eV in r²SCAN, a main entry was typically 16% from the measured one and 0.6 to 1.3 times it, but three or four times off against films of AlN and GaN, and other entries were rougher."}, "notes": ["r is in Voigt's notation, with x, y and z along a, b and c. Symmetry gives the entries that aren't listed, and all change sign in the inverted crystal.", "Each largest value is over all polarisations of the light and directions of the field. The field's sense, which isn't given, is the one that makes r positive, and its parts' signs follow that.", "A field E changes the refractive index n by −n³rE/2.", "A direction in square brackets is a lattice vector's.", "The remaining notes are on the crystal's structure and ground state.", "The gap in r²SCAN is typically 20 to 30% too narrow, by our tests."], "values": {"largest_r_pm_per_V": 3.03, "largest_n3r_pm_per_V": 80.8, "largest_n3r_over_the_permittivity_along_the_field_pm_per_V": 4.47, "of_the_largest_r": {"light_polarised": "along [110]", "field": "along c", "electrons_part_pm_per_V": 1.35, "ions_part_pm_per_V": 1.69, "clamped_permittivity_along_the_field": 18.2, "vibrations_that_give_most": [{"frequency_cm-1": 218, "part_pm_per_V": 1.06, "kinetic_energy": "68% on P and 32% on Si"}, {"frequency_cm-1": 87, "part_pm_per_V": 0.92, "kinetic_energy": "51% on Sr, 34% on P and 16% on Si"}, {"frequency_cm-1": 434, "part_pm_per_V": -0.29, "kinetic_energy": "64% on P and 36% on Si"}]}, "of_the_largest_n3r_over_the_permittivity": {"light_polarised": "at θ = 74° from z and φ = 45° from x", "field": "at θ = 33° from z and φ = 45° from x", "refractive_index": 2.968, "r_pm_per_V": 2.91, "electrons_part_pm_per_V": 1.5, "ions_part_pm_per_V": 1.41, "clamped_permittivity_along_the_field": 17.0, "vibrations_that_give_most": [{"frequency_cm-1": 218, "part_pm_per_V": 0.82, "kinetic_energy": "68% on P and 32% on Si"}, {"frequency_cm-1": 87, "part_pm_per_V": 0.71, "kinetic_energy": "51% on Sr, 34% on P and 16% on Si"}]}, "r_pm_per_V": {"r63": -3.03, "r41": -1.91}, "electrons_parts_pm_per_V": {"r63": -1.35, "r41": -1.56}, "ions_parts_pm_per_V": {"r63": -1.69, "r41": -0.35}, "refractive_indices_for_light_polarised": {"across c": 2.987, "along c": 2.77}}, "structure": {"cell": {"a": 6.85, "c": 7.84}, "sites": [["Sr", "4a", 0, 0, 0], ["Si", "4b", 0, 0, 0.5], ["P", "8d", 0.3424, 0.25, 0.125]], "relaxed_in": "r²SCAN", "starting_structure": "a calculated one from the Alexandria database"}, "ground_state": {"method": "r²SCAN", "program": "dft", "energy_above_hull_meV_per_atom": 15, "magnetic_order": "none"}, "notes_on_the_results": {"notes": ["The electrons' response keeps r²SCAN's own gap, which is about 1.5 eV on its k-mesh, though a mesh can miss the band edges. The cell is clamped, as above its acoustic resonances, so the part that a piezoelectric strain adds is left out.", "The product n³r is largest for about the same light and field as r.", "The remaining notes are on the crystal's structure and ground state.", "The crystal lies 15 meV per atom above another structure of this formula, one from Alexandria in space group C2/c."]}, "run_times": {"this_property": ["r²SCAN DFPT Raman tensors and χ⁽²⁾ with their ground state (8 atoms, 4×4×4 k-mesh, 7×7×7 k-mesh for the density and further k-points of its own for the field's response): 45 s on 16 vCPUs (AMD EPYC).", "r²SCAN DFPT Γ-point phonons, permittivity and Born charges with their ground state (8 atoms, 5×5×5 k-mesh, further k-points of its own for the field's response): 13 s on 16 vCPUs (AMD EPYC).", "Together these used 15 vCPU-minutes."]}}